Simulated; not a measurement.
{"material": "an amorphous solid of 5.0% H, 53.5% N, 41.5% Si by atoms, at 2.8 g/cm³", "nominal_atomic_percent": {"H": 5.0, "N": 53.55, "Si": 41.46}, "how_its_cells_were_made": "Learned potentials (NEPs) cooled 6 melts of about 104 atoms (starting temperature 4000 K) at 8.8 to 140 K/ps, at the stated density. Of several coolings of each, the amorphous one of lowest energy was annealed by the learned potential PET-MAD. The amorphous ones were 2 from NEP89 and 4 from the NEP fitted to PBEsol. VASP, in r²SCAN+rVV10 without spin, then relaxed each glass's atoms at 0 K. Springs hindered gas molecules from forming while it was hot. The density is an input. So fast a quench leaves far more dangling bonds than a real film has, and the composition may really crystallise or unmix.", "cell": "Number 1 of 6. One cell's values scatter about the glass's.", "atoms_in_the_cell": {"H": 5, "N": 55, "Si": 43}, "structure": {"method": "A learned potential's quench, last relaxed in r²SCAN+rVV10 by our DFT code.", "cubic_cell_side_angstrom": 10.555, "positions_angstrom": {"H": [[2.83, 9.56, 4.07], [6.89, 8.67, 8.56], [0.09, 7.84, 10.46], [6.87, 3.4, 8.51], [2.64, 7.12, 4.35]], "N": [[7.13, 0.8, 5.55], [4.17, 5.05, 4.6], [2.05, 0.73, 6.4], [5.75, 10.5, 10.36], [10.22, 0.86, 4.87], [3.53, 6.13, 2.0], [4.29, 1.46, 4.47], [8.03, 3.68, 1.46], [6.89, 5.33, 5.54], [9.2, 6.78, 2.57], [7.97, 6.15, 0.35], [2.03, 5.71, 6.4], [2.3, 8.59, 0.74], [1.58, 9.19, 8.57], [0.63, 8.14, 3.05], [0.88, 3.29, 5.6], [0.44, 2.63, 2.78], [2.83, 9.98, 3.14], [9.63, 5.03, 6.7], [8.99, 4.24, 9.2], [4.02, 8.12, 8.92], [3.62, 3.24, 6.8], [7.35, 6.07, 8.15], [4.86, 1.1, 7.17], [1.22, 5.28, 3.47], [9.8, 10.05, 9.41], [0.04, 4.72, 0.69], [10.06, 1.7, 7.61], [9.21, 7.16, 5.18], [6.51, 3.19, 3.86], [9.84, 7.35, 8.11], [4.6, 5.91, 7.42], [6.28, 5.84, 2.64], [4.14, 2.12, 9.6], [2.17, 3.48, 0.53], [9.08, 9.72, 6.66], [6.06, 3.65, 7.94], [3.24, 8.54, 6.33], [8.58, 9.51, 3.77], [2.51, 6.04, 9.92], [7.44, 0.67, 8.36], [0.96, 3.99, 8.48], [9.16, 4.23, 4.09], [8.48, 1.41, 3.03], [6.0, 9.11, 6.99], [5.33, 6.18, 10.3], [5.0, 3.82, 1.12], [7.09, 8.54, 1.73], [3.72, 1.24, 1.38], [8.06, 0.15, 0.69], [0.22, 0.04, 1.8], [5.94, 0.31, 3.04], [10.31, 2.05, 10.48], [0.82, 8.47, 6.04], [7.17, 8.32, 9.49]], "Si": [[8.84, 4.67, 0.33], [6.51, 2.78, 1.09], [9.8, 0.4, 0.34], [4.61, 8.38, 7.32], [6.07, 1.52, 4.32], [2.93, 5.67, 3.54], [5.07, 5.51, 1.36], [8.67, 0.04, 5.15], [3.59, 4.88, 6.3], [0.41, 6.48, 2.29], [10.18, 1.12, 3.14], [8.68, 5.45, 5.29], [1.49, 4.66, 10.01], [6.93, 9.33, 0.23], [9.07, 0.26, 8.02], [2.09, 7.35, 5.83], [9.53, 8.06, 3.69], [0.53, 1.65, 6.14], [4.05, 6.44, 9.16], [3.73, 2.79, 0.6], [4.72, 2.59, 8.04], [2.29, 6.86, 0.95], [6.98, 1.19, 10.05], [1.9, 9.58, 6.89], [3.61, 1.57, 6.05], [4.16, 0.51, 10.36], [0.32, 3.87, 4.01], [7.61, 6.87, 1.91], [6.91, 6.67, 9.7], [10.14, 2.9, 8.9], [6.26, 5.2, 7.2], [0.6, 3.07, 1.13], [1.49, 9.38, 2.17], [7.52, 10.31, 2.53], [6.35, 0.2, 7.03], [5.95, 4.85, 4.12], [9.75, 8.11, 6.52], [0.03, 8.54, 9.17], [2.88, 9.2, 9.74], [0.75, 4.54, 6.82], [9.03, 5.71, 8.16], [8.1, 3.13, 3.1], [4.16, 0.55, 2.93]]}}, "density": {"method": "It's an input.", "g_per_cm3": 2.8}, "pressure": {"method": "The static pressure at that density, in r²SCAN+rVV10 by our DFT code.", "known_error": "It was within 1.5 GPa of VASP's in 19 films. It depends on the quench, and isn't a prediction of a deposited film's stress.", "gpa": -7.9}, "thermal_conductivity": {"method": "Calculated by the harmonic theory of Allen and Feldman, in r²SCAN+rVV10 without spin, by our plane-wave PAW DFT code. That relaxed the cell's atoms again at its volume, to 0.003 eV/Å, and found its force constants by perturbation theory, at 500 eV and the k-point (¼, ¼, ¼). They were interpolated to 4×4×4 wavevectors, with the long-ranged forces of the Born charges. A mode's diffusivity sums its couplings to the others by the heat flux, and we gave that sum's delta function a Gaussian's standard deviation of 1.8 meV, which is four spacings of the lower half of the modes. The modes have Bose–Einstein statistics, and the structure is frozen at every temperature. Anharmonicity, the long free paths of sound waves, any electrons' heat and a film's interfaces are left out.", "known_error": "It failed its check, and can read far too low. For 17 films of silicon nitride, silicon and carbon at room temperature, it gave a median 0.7 of the measured value, and 0.4 to 1.0 for eight in ten. It told them apart no better than one constant does. Hydrogenated silicon came out at a third of the measured value, and a bulk diamond-like carbon at under a tenth. Three carbon films read 0.8 to 1.5 at room temperature, and 0.4 to 0.9 at 100 K.", "cautions": ["Some of these results are doubtful; see the notes after them."], "at_300_k_w_per_m_k": 1.38, "along_x_y_and_z_at_300_k_w_per_m_k": [1.37, 1.34, 1.42], "by_temperature_w_per_m_k": {"100 K": 0.495, "150 K": 0.81, "200 K": 1.05, "250 K": 1.24, "300 K": 1.38, "400 K": 1.56, "500 K": 1.66, "600 K": 1.73}, "notes_on_the_results": {"cautions": ["In this cell, halving or doubling the Gaussian changes the value at 100 K by 19%."]}}, "dielectric_response": {"method": "Perturbation theory in r²SCAN+rVV10 by our DFT code, on a shifted 2×2×2 mesh, with the ions' part from the harmonic modes at Γ. One soft mode can dominate that part in a cell.", "known_error": "These weren't checked against measurements, and defect levels in a quenched cell's gap can inflate them. In 16 cells the electronic constant was a median 7% above that of a method in VASP, and the static one 11%.", "electronic_dielectric_constant": 4.57, "static_dielectric_constant": 9.47, "mean_born_charges_e": {"H": 0.01, "N": -2.51, "Si": 3.21}}, "run_times": ["r²SCAN+rVV10 relaxation, perturbation theory with a field and Allen–Feldman sums in our DFT code (103 atoms): 756 s on 16 vCPUs (AMD EPYC)."]}